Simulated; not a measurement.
{"property": "core-level binding energies and their shifts (XPS)", "surface": "hydroxylated rutile SnO₂(110), with 4.7 terminal OH and 4.7 bridging OH per nm²", "species": "What this step leaves on the surface.", "step": "Surface group's replacement, on hydroxylated rutile SnO₂(110), with 4.7 terminal OH and 4.7 bridging OH per nm²: HCOOH replaces a surface OH with O₂CH, releasing H₂O", "equation": "OH* + HCOOH → O₂CH* + H₂O", "notation": "A star marks what is bound to the surface.", "molecules": ["HCOOH, formic acid", "H₂O, water"], "structure_from": "r²SCAN+rVV10 in our DFT code relaxed it, after a search with a learned potential. In that functional the step's energy is -0.19 eV, where a negative one is downhill. That doesn't show that the step occurs, and the product may have lower forms.", "series": ["Core levels after a step on several surfaces: HCOOH replaces a surface OH with O₂CH, releasing H₂O, changing the surface", "Core levels after a step on hydroxylated rutile SnO₂(110), with 4.7 terminal OH and 4.7 bridging OH per nm²: HY replaces a surface OH with Y, releasing H₂O, changing the molecule HY"], "slab": "The slab was cut from the bulk crystal, with 4 trilayers, of which the lowest 2 are held. Water was split on it, at places that were sought with the learned potential PET-MAD and ranked in r²SCAN+rVV10. Its back has the same ending, which is held too. Here its cell has 109 O, 48 Sn, 24 H and C in all, on 1.29 nm², which makes 0.78 of the added species per nm². Binding on this face changes with the number of layers. On the bare slab, split water is bound about 0.1 eV (6%) more weakly than with five or six.", "definition": "A binding energy is the energy that takes one electron out of that atom's core shell, with the other electrons relaxed and the nuclei held, as in the main line of an X-ray photoelectron spectrum (XPS). It counts from the clean face's vacuum level, with the substrate's own lines held where they are on the clean face, as spectra are aligned in practice. A measured spectrum counts from the sample's Fermi level, and so lies several eV lower, so it's the distances between the lines here, the substrate's included, that compare with one. A shift is this line less the other, so that a positive one is a higher binding energy. Its initial-state part is the change in the depth of the shell's Kohn–Sham level without a hole, and its final-state part is the rest, which is negative where the hole is better screened. Satellites, multiplets and vibrations are left out.", "method": "Plane-wave PAW DFT in VASP 6.6.1, in r²SCAN, HSE06 and PBEsol, all on that one structure, with a cutoff of 450 eV, real-space projectors, Gaussian smearing of 0.05 eV, the Γ point, and the Coulomb kernel cut off across the vacuum. The PAW files are O, Sn_d, H and C. Each energy is the difference of two self-consistent total energies, with and without the hole (ΔSCF). The hole is spherical and has no spin, and the rest of the core is frozen. The runs have no spin. The electron leaves the slab. Our own classical correction turns the thin slab, with a hole in every cell, into a thick solid with one hole. It treats the hole as a charge in a layered dielectric (after Komsa and Pasquarello, Phys. Rev. Lett. 110, 095505, 2013), whose permittivity is the slab's own answer to a field in r²SCAN. With a hole the bands' fillings are held, with few or no empty bands, so VASP's warnings of too few bands and of their order are expected. The energy is minimised until a step gains under 3 meV, or for at most 16 steps (twice, if those still gain over 30), in PBEsol from the ground state's orbitals, and then in each other functional from the last one's. That aims at the state which grows out of the ground state, though where the hole pulls an empty level down, electrons can drift into it. Charges are Bader's, from critic2, and count the hole's own. They're only a rough guide to a shift, since a hole makes its atom's basin swell, and the border between two atoms of one element moves easily. So a species' gain of Bader electrons overstates what the hole draws from the slab, most of all where its atom is bonded to the surface. A bond here is a distance within about 0.4 Å of the sum of two covalent radii.", "scale": "The calculation gives only differences, so each functional is made to match one measured line of each element, which no shift depends on: O 1s at 539.9 eV in H2O gas (as given by Ozaki et al., 2016); C 1s at 290.84 eV in CH4 gas (as given by Wang and Chong, 2025); Sn 3d5/2 at 484.9 eV from the Fermi level in white tin (as given by the X-Ray Data Booklet), with HSE06 made to match r²SCAN on SnMe4 gas instead. ", "known_errors": "Our lab check was on OH, water and small molecules on oxides, half of them on TiO₂. r²SCAN missed 14 measured shifts between two lines of one element in one sample by 0.30 eV on average, or 11% of their mean size (HSE06 by 0.31 eV and PBEsol by 0.29 eV), and by 1.1 at most, and had the right sign in 14 of the 14 of 0.2 eV or more. It missed 4 distances between lines of unlike elements by 0.34 eV on average, or 0.16% (HSE06 by 0.26 eV and PBEsol by 0.53 eV), and by 0.5 at most. That met our own marks. It had no case like this one, with such a species on this sort of substrate, so these values' errors may be larger. The scale of Sn is set in a metallic crystal, and carries over to other materials less well. On such scales r²SCAN's binding energies of gases were off from measurements by -0.1 to +0.1 eV for Sn, -1.2 to -0.3 eV for Ti, -1.1 to -0.3 eV for Cr, +0.3 to +0.4 eV for Fe and +0.2 to +0.9 eV for Co (at most 0.3%), and no other element was tested. A distance between such a line and another element's has that error too, and shifts between like compounds should be surer. On the molecules by which we chose the PAW files, r²SCAN's shifts differed on average from those of all-electron PySCF, whose whole core relaxes, by 0.03 eV for O (2%; 8 molecules; 0.05 eV in the final-state part alone), 0.05 eV for C (1%; 10 molecules; 0.03 eV in the final-state part alone) and 0.03 eV for Sn (1%; 5 molecules; 0.17 eV in the final-state part alone). In tests on a few insulators and semiconductors, a line moved by 0.03 eV on average and 0.16 at most with the holes twice as far apart, at the same coverage (21 holes, in PBEsol); by 0.03 eV on average and 0.10 at most with a thicker slab (9 holes, in PBEsol); by 0.01 eV on average and 0.08 at most with a finer k-mesh (15 holes, in PBEsol); by 0.03 eV on average and 0.13 at most with a cutoff of 600 eV and exact projectors (9 holes, in r²SCAN). Between our thin slabs of one compound, the distance of the substrate's own lines from each other varies by up to about 0.4 eV (0.7 in SrTiO₃). No shift of a surface species from a free molecule was checked against measurements, and such a one also has the error of the face's vacuum level. The lines are for this coverage, and include the field of the species in the other cells. In three PBEsol tests outside metals, a quarter of the coverage moved a line by 0.14 to 0.37 eV, or 14 to 27% of the species' change to the vacuum level. A line also depends on its structure: bonds 0.02 Å shorter moved one molecule's Hf 4f by 0.22 eV.", "substrate": {"about": "Its own lines are of a hole on one atom near the clean slab's middle, which is only 7 Å under its outermost atoms, moved by their initial-state shifts to the mean of that element's atoms there.", "binding_energy_eV": {"Sn 3d5/2": {"r²SCAN": 492.1, "HSE06": 492.29, "PBEsol": 491.76}, "O 1s": {"r²SCAN": 536.0, "HSE06": 536.03, "PBEsol": 535.94}}, "electronic_permittivity_in_the_slab's_middle_in_r²SCAN": 3.9, "change_of_the_vacuum_level_from_the_clean_face's_in_r²SCAN_eV": 0.01}, "lines": [{"line": "O 1s", "atom": "O1", "which_is": "O in CHO2, bonded to C, and to Sn of the surface", "atoms_like_it_with_itself": 1, "bond_lengths_ang": {"C": [1.29], "surface Sn": [2.08]}, "height_over_the_clean_face's_outermost_heavy_atom_ang": 0.1, "binding_energy_eV": {"r²SCAN": 537.44, "HSE06": 537.41, "PBEsol": 537.36}, "shifts": [{"from": "the substrate's own line", "eV": {"r²SCAN": 1.44, "HSE06": 1.38, "PBEsol": 1.42}, "initial-state_part_in_r²SCAN_eV": 0.31, "final-state_part_in_r²SCAN_eV": 1.13}, {"from": "free HCOOH's O bonded to C", "eV": {"r²SCAN": -1.44, "HSE06": -1.46, "PBEsol": -1.6}, "initial-state_part_in_r²SCAN_eV": 0.66, "final-state_part_in_r²SCAN_eV": -2.1}], "in_r²SCAN": {"bader_charge_without_and_with_the_hole_e": [-1.25, -0.73], "species'_gain_of_bader_electrons_with_the_hole": 0.23, "correction_for_the_hole's_images_already_included_eV": 3.12}}, {"line": "C 1s", "atom": "C2", "which_is": "C in CHO2, bonded to H and 2 O", "atoms_like_it_with_itself": 1, "bond_lengths_ang": {"H": [1.1], "O": [1.23, 1.29]}, "height_over_the_clean_face's_outermost_heavy_atom_ang": 1.1, "doubt": "Its energy was slow to settle, probably as electrons drifted into a level that the hole pulls down. So every functional's value may include some or all of that transfer, and a measured line may be split, or lie higher. ", "binding_energy_eV": {"r²SCAN": 294.0, "HSE06": 294.25, "PBEsol": 293.69}, "shifts": [{"from": "free HCOOH's C bonded to H and 2 O", "eV": {"r²SCAN": -1.73, "HSE06": -1.66, "PBEsol": -1.9}, "initial-state_part_in_r²SCAN_eV": 0.13, "final-state_part_in_r²SCAN_eV": -1.86}], "in_r²SCAN": {"bader_charge_without_and_with_the_hole_e": [1.69, 0.55], "species'_gain_of_bader_electrons_with_the_hole": 0.25, "correction_for_the_hole's_images_already_included_eV": 3.19}}, {"line": "O 1s", "atom": "O3", "which_is": "O in CHO2, bonded to C", "atoms_like_it_with_itself": 1, "bond_lengths_ang": {"C": [1.23]}, "hydrogen_bonds": ["accepted from O, 1.46 Å from the H"], "height_over_the_clean_face's_outermost_heavy_atom_ang": 1.2, "binding_energy_eV": {"r²SCAN": 537.3, "HSE06": 537.28, "PBEsol": 537.25}, "shifts": [{"from": "the substrate's own line", "eV": {"r²SCAN": 1.3, "HSE06": 1.24, "PBEsol": 1.31}, "initial-state_part_in_r²SCAN_eV": -0.12, "final-state_part_in_r²SCAN_eV": 1.42}, {"from": "free HCOOH's O bonded to C", "eV": {"r²SCAN": -1.58, "HSE06": -1.6, "PBEsol": -1.71}, "initial-state_part_in_r²SCAN_eV": 0.22, "final-state_part_in_r²SCAN_eV": -1.8}], "in_r²SCAN": {"bader_charge_without_and_with_the_hole_e": [-1.21, -0.68], "species'_gain_of_bader_electrons_with_the_hole": 0.21, "correction_for_the_hole's_images_already_included_eV": 3.21}}, {"line": "Sn 3d5/2", "atom": "Sn4", "which_is": "surface Sn bonded to 5 O, and to O of the species", "atoms_like_it_with_itself": 1, "bond_lengths_ang": {"O": [2.05, 2.05, 2.06, 2.07, 2.08], "species O": [2.08]}, "height_over_the_clean_face's_outermost_heavy_atom_ang": -1.9, "binding_energy_eV": {"r²SCAN": 492.39, "HSE06": 492.56, "PBEsol": 492.04}, "shifts": [{"from": "the substrate's own line", "eV": {"r²SCAN": 0.28, "HSE06": 0.28, "PBEsol": 0.27}, "initial-state_part_in_r²SCAN_eV": 0.14, "final-state_part_in_r²SCAN_eV": 0.14}], "in_r²SCAN": {"bader_charge_without_and_with_the_hole_e": [2.58, 2.9], "correction_for_the_hole's_images_already_included_eV": 2.88}}], "agreement_of_the_functionals": {"shifts_whose_sign_they_agree_on": 6, "shifts_whose_sign_they_disagree_on": 0, "their_mean_span": "0.11 eV, or 8% of the shifts' mean size"}, "clean_face's_top_atoms'_binding_energies_in_r²SCAN_eV": ["O bonded to H and Sn, 0.0 Å deep: 536.67", "Sn bonded to 6 O, 2.0 Å deep: 492.19", "O bonded to H and 2 Sn, 0.7 Å deep: 537.29", "O bonded to 3 Sn, 1.8 Å deep: 536.32", "O bonded to 3 Sn, 2.2 Å deep: 536.01", "O bonded to 3 Sn, 3.3 Å deep: 536.24"], "structure": {"about": "In Å, with z along the outward normal. The atoms with lines are numbered, and the rest of the species and the slab's nearest atoms follow.", "cell_ang": [[11.709, 0.0, 0.0], [4.018, 10.997, 0.0], [0.0, 0.0, 27.0]], "atoms": ["O1 0.00 0.00 0.00", "C2 -0.75 0.35 0.98", "O3 -1.50 1.32 1.05", "Sn4 -0.10 0.09 -2.08", "H -0.64 -0.30 1.86", "H -1.73 2.25 -0.05", "O -2.14 0.28 -2.17", "O 0.42 2.07 -2.19", "O -0.05 0.02 -4.13", "O -0.67 -1.90 -1.98", "O 1.97 -0.06 -1.96", "O -2.04 2.86 -0.82", "H 1.99 1.70 0.40", "O -3.07 -1.31 -0.11", "H -4.04 0.15 -0.36", "Sn 2.50 1.95 -2.07", "Sn -2.75 -1.71 -2.05", "O 2.35 2.44 -0.11", "O 1.91 -2.78 -0.80", "O 1.74 -2.54 -3.44"]}, "run_times": ["the ground state of a slab in VASP, in PBEsol and then r²SCAN and then HSE06, with its answer to a field (182 atoms): 4,770 s on 16 vCPUs (Intel Xeon).", "a core hole of a slab in VASP, in PBEsol and then r²SCAN and then HSE06, 4 runs (182 atoms): 2,660 to 4,152 s each on 16 vCPUs (AMD EPYC, Intel Xeon)."]}